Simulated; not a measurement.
{"formula": "Rb3AgHg2F9", "space_group": "P-3m1", "property": "orbital make-up of the electronic states", "method": {"name": "r²SCAN, with Löwdin's projections of the states", "program": "our DFT code", "known_error": "In our tests on 61 crystals, our DFT code and VASP agreed within 0.05 eV on a centre and 1 point on a share nine times in ten, but another choice of orbitals often changes a share by 10 to 60% of itself, and typically moves a centre by 0.1 eV, or by 0.3 for an early metal's d and 0.7 for a metal's p."}, "notes": ["Our DFT code projects the states on free atoms' orbitals, made orthogonal by Löwdin's method, and our own script averages over energy, so counts and shares are approximate.", "A shell's centre is the mean energy of the middle 80% of its filled states, over all its element's atoms, and its marks are the means around their 10% and 90% points. Its count includes its share of the bonds, so a formally empty shell has one too.", "What a shell has below the lowest energy that is counted, as in the 2s bands of N, O and F, is left out, so its count can be short.", "Energies are from the Fermi level, and states are counted down to −12 eV, or −17 for Rb 4p and Hg 5d. A shell may have gaps between its marks, so its centre is a mean and needn't be a level. Weight in a distant band can pull a mark far out, and the centre too.", "Densities of states are of both spins, and are converged to about 5%, except beside narrow peaks and in dips. Those at the Fermi level are averaged over about 0.1 eV, so beside a steep edge they take in its tail.", "The empty d shell of Rb isn't projected on, though those of Ca, Sr and Ba are. So the other atoms' figures take in part of that weight, and can read up to about a fifth higher than they would beside one of those three.", "The rest of the states lies in shells that aren't named, such as most elements' outer s, or in no orbital, as between the atoms. Most metals' empty p shells aren't projected on, so their neighbours' counts and shares take in part of that weight.", "These states are calculated without spin–orbit coupling, which would split Hg 5d and Rb 4p.", "The remaining notes are on the crystal's structure and ground state.", "Without a U, r²SCAN can turn an insulating oxide or halide with moments into a metal.", "r²SCAN can give a metal moments that are too large, or that the real one lacks, and can choose the wrong order."], "caution": "The crystal's structure or ground state is in some doubt; see the notes after the results.", "values": {"filled_shells": {"Rb 4p": {"electrons_per_atom": 6.0, "centre_eV": -9.68, "lower_mark_eV": -9.8, "upper_mark_eV": -9.6}, "Ag 4d": {"electrons_per_atom": 9.4, "centre_eV": -2.72, "lower_mark_eV": -5.0, "upper_mark_eV": -0.9}, "Hg 5d": {"electrons_per_atom": 9.9, "centre_eV": -5.22, "lower_mark_eV": -6.8, "upper_mark_eV": -2.5}, "F 2p": {"electrons_per_atom": 5.7, "centre_eV": -3.67, "lower_mark_eV": -6.0, "upper_mark_eV": -2.3}}, "states_at_the_fermi_level_per_eV_per_atom": 0.13, "mean_states_per_eV_per_atom_in_ranges_from_the_fermi_level": {"−1.5 to 0 eV": 0.18, "−0.3 to 0 eV": 0.095, "0 to 0.3 eV": 0.22, "0 to 1.5 eV": 0.046}, "shares_at_the_fermi_level_percent": {"Ag 4d": 49, "F 2p": 40, "Hg 5d": 8, "the rest": 3}, "states_at_the_fermi_level_per_eV_per_atom_of_its_element": {"Ag 4d": 0.95, "Hg 5d": 0.076, "F 2p": 0.088}}, "structure": {"cell": {"a": 6.33, "c": 7.769}, "sites": [["Rb", "1a", 0, 0, 0], ["Rb", "2d", "1/3", "2/3", 0.3374], ["Ag", "1b", 0, 0, 0.5], ["Hg", "2d", "1/3", "2/3", 0.828], ["F", "3e", 0.5, 0, 0], ["F", "6i", 0.1647, 0.8353, 0.6625]], "relaxed_in": "r²SCAN", "starting_structure": "a calculated one from the Alexandria database"}, "ground_state": {"method": "r²SCAN", "program": "our DFT code", "energy_above_hull_meV_per_atom": 21, "magnetic_order": "antiferromagnetic", "kind_of_order_is_decided_in_this_method": false}, "notes_on_the_results": {"notes": ["Within 1.5 eV of the Fermi level the density of states, per eV and atom and averaged over about 0.1 eV, is highest (0.36) at −0.45 eV. It stays above half of that from −0.68 to −0.33 eV. Unaveraged, it is under 0.002, as in a gap or a very light band, from about +0.22 to +1.32 eV.", "The remaining notes are on the crystal's structure and ground state.", "The magnetic order is undecided, since the lowest states are too close to rank with confidence.", "The Ag ions lie on a symmetry axis and, by a rough count from the net moment, may have their d level partly filled, and no run started from a Jahn–Teller distortion that alternates from ion to ion. So r²SCAN could have missed a gap that needs such a distortion, or an order of the orbitals or charges.", "The ground state's Fermi level lies about 0.2 eV below a gap of about 1.1 eV, with 2 holes between them for every 30 atoms."]}, "run_times": {"this_property": ["Our DFT code, r²SCAN single point with density of states (30 atoms, 147 k-points, 720-point k-mesh for the density of states, spin-polarised): 92 s on 16 vCPUs (Intel Xeon)."]}}